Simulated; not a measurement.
{"property": "adsorption energy", "adsorbate": "Si2H6", "adsorbate_name": "disilane", "adsorbate_formula": "H6Si2", "surface": "TiN(111), with a full layer of NH in the places of the next N", "series": ["Adsorption of Si2H6 on NHx-ended nitrides, changing the nitride", "Adsorption of Si2H6 on TiN(111), changing how the surface is ended"], "definition": "The energy of the slab with one adsorbate, less those of the relaxed clean slab and the free adsorbate, so that a negative one means binding. It has no zero-point, thermal or spin–orbit term.", "method": "Plane-wave PAW DFT, with a dipole correction and Gaussian smearing of 0.2 eV, extrapolated to none. r²SCAN+rVV10 relaxed the slabs at a cutoff of 570 eV with a shifted 2×2 mesh, and their energies are single points with a shifted 3×3 mesh. rev-vdW-DF2 and vdW-DF2 each relaxed the lowest structure and its references again, with no search of its own (so a looser form may be lower in it) and with the slab scaled to its own lattice, at 510 eV (570 for vdW-DF2). The free adsorbate is in a box, at Γ with 0.01 eV of smearing. The DFT code's cutoffs are the middle of a smooth edge, and its single points have its search for lower electronic states. The slab's runs have no spin.", "slab": "The slab was cut from the bulk crystal, with 7 atomic layers, of which 4 are Ti. The lowest 3 are held at the bulk's places. A held layer of O covers its back. Its cell has 48 Ti, 48 N, 12 H and 12 O, and one adsorbate on one side, which is 1.08 per nm².", "search": "The learned potential PET-MAD with D3 and another learned potential proposed poses from 240 starts and 48 further moves. DFT took a few steps in 10 trials, and went on to relax 4. The search was for the whole molecule, and didn't look for its reactions, whose products may lie much lower. Starts were put in contact, so a barrier may lie between the gas and a structure here.", "known_errors": "This sort of face wasn't checked against measurements. On others r²SCAN+rVV10 mostly bound small adsorbates too strongly, with mean errors of 23% for atoms, radicals and CO on bare metals, 31% for other molecules there and 41% on bare conducting compounds. Against the RPA on its own structures, on Cu, Ru, Mo and TiN, r²SCAN+rVV10 bound molecules more strongly by 0.42 eV on average (44%, in 38 cases), and atoms and radicals by 0.45 eV (12%, in 17). rev-vdW-DF2 did so by 21% and 13%. In 70 random cases, two searches that were at least as thorough as this one differed by over 0.05 eV in five (by up to 1.2 eV, or about 50%), and in a sixth only one of them found a minimum with the molecule whole. So a lower structure is missed in a few per cent or more. In 25 cases, 1.3 to 2 times the area moved the energy by 0.02 eV on average (1%), and 0.19 at most. On ten metallic faces two more held layers moved CO's and O's energies by 0.06 eV on average (2%), and by 0.13 at most.", "notes": ["The full, ordered layer is an idealised ending."], "adsorption_energy_eV": {"r²SCAN+rVV10": -0.31, "rev-vdW-DF2": -0.29, "vdW-DF2": -0.31}, "agreement": "The 3 functionals agree on the sign. They span 0.02 eV, or 6% of r²SCAN+rVV10's value.", "in_r²SCAN+rVV10": {"geometry": {"about": "A bond here is a distance within 0.4 Å of the sum of two covalent radii, or 0.3 Å with H.", "binding": "No atom of it is within bonding distance of the surface, and it has no ordinary hydrogen bond.", "pair_that_comes_nearest_to_a_bond_ang": {"adsorbate Si to surface H": 2.9}, "height_of_its_lowest_Si_over_the_outermost_N_ang": 3.51, "its_most_changed_bonds_free_and_adsorbed_ang": {"Si–Si": [[2.335, 2.349]], "Si–H": [[1.485, 1.487], [1.485, 1.486], [1.485, 1.486], [1.485, 1.486]]}, "largest_move_in_the_slab_but_for_H_ang": {"Ti": 0.02}, "shortest_distance_to_its_periodic_images_ang": 6.78}, "parts_of_the_energy_eV": {"straining_the_slab": 0.01, "straining_the_adsorbate": 0.05, "joining_the_two_in_those_shapes": -0.37}, "rVV10's_term_within_the_whole_eV": -0.25, "bader_charges_e": {"warning": "Some basins in these runs were ill defined or lay off the nuclei, so these charges are less sure than usual.", "net_on_the_adsorbate's_atoms": 0.0}, "dipole_of_the_free_adsorbate_debye": 0.0, "work_function_clean_and_covered_eV": [2.49, 2.58], "structure": {"about": "In Å, from the slab's nearest atom, with z along the outward normal.", "cell_ang": [[10.347, 0.0, 0.0], [-5.174, 8.961, 0.0], [0.0, 0.0, 31.0]], "adsorbate": ["Si -0.74 1.27 2.50", "H -0.47 0.83 3.90", "H -1.51 0.20 1.82", "H 0.57 1.41 1.81", "Si -1.92 3.30 2.51", "H -3.23 3.16 1.83", "H -1.14 4.37 1.83", "H -2.16 3.72 3.92"], "nearest_atoms_of_the_slab": ["H 0.00 0.00 0.00", "H -2.63 4.56 0.00", "H 0.04 3.05 0.01", "H -2.66 1.49 0.01", "H -2.60 -1.46 0.01", "H -5.20 3.03 0.01", "H 2.57 1.53 0.01", "H -0.02 6.01 0.01", "N -0.01 0.04 -1.01", "N -2.60 4.53 -1.01", "N -0.01 3.04 -1.00", "N -2.60 1.54 -1.00", "N -2.60 -1.44 -1.00", "N -5.19 3.04 -1.00", "N 2.57 1.54 -1.00", "N -0.01 6.02 -1.00", "Ti 0.85 1.54 -2.07"]}}, "as_the_other_functionals_relaxed_it": {"rev-vdW-DF2": {"lattice_longer_by_percent": 0.1, "distance_from_its_Si_to_H_ang": 2.96}, "vdW-DF2": {"lattice_longer_by_percent": 2.5, "distance_from_its_Si_to_H_ang": 3.06}}, "orbital_levels_from_the_vacuum_eV": {"about": "An empty level within 1.2 eV of the vacuum is left out.", "r²SCAN+rVV10": {"free_adsorbate": {"highest_filled": -7.5}}}, "runs_below": "They are those on the slab with its adsorbate, and any that ran out of memory. The references' had like inputs, and are left out with their warnings. The first steps were stopped after six on purpose, which the DFT code can call a failure.", "run_times": ["relaxations with a learned potential, and not DFT (128 atoms): 24 s on one shared H100.", "search for poses with the learned potential PET-MAD-S 1.6.0 and D3 (128 atoms): 1,555 s on 16 vCPUs (AMD EPYC).", "r²SCAN+rVV10 first steps from several poses in the DFT code, 3 runs (128 atoms): 587 to 1,335 s each on 8 vCPUs (AMD EPYC).", "r²SCAN+rVV10 relaxation, 3 runs (128 atoms): 95 to 151 s each on 8 vCPUs (AMD EPYC, Intel Xeon).", "run in the DFT code that needed more memory, 2 runs: 398 to 664 s each on 8 vCPUs (AMD EPYC).", "r²SCAN+rVV10 single point (128 atoms): 452 s on 16 vCPUs (AMD EPYC).", "r²SCAN+rVV10 single point, 3 runs (128 atoms): 524 to 771 s each on 8 vCPUs (AMD EPYC).", "rev-vdW-DF2 relaxation (128 atoms): 232 s on 8 vCPUs (AMD EPYC).", "rev-vdW-DF2 single point (128 atoms): 131 s on 8 vCPUs (AMD EPYC).", "vdW-DF2 relaxation (128 atoms): 182 s on 8 vCPUs (AMD EPYC).", "vdW-DF2 single point (128 atoms): 192 s on 8 vCPUs (AMD EPYC)."]}